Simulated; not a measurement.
{"formula": "K3NaW2O8", "space_group": "C2/c", "property": "Seebeck coefficient against doping and temperature", "of": {"carriers": "holes"}, "method": {"name": "Boltzmann equation at a constant relaxation time, on HSE06's bands with spin–orbit coupling, as our own script fitted them to its levels and r²SCAN's", "program": "The DFT code and BoltzTraP2 26.3.1", "known_error": "In our only tests with gaps over 1 eV in r²SCAN, on three oxides and TiCoSb, whose gaps reach 2.2 eV, it fell short of all 14 measured coefficients, typically by a third."}, "notes": ["BoltzTraP2 interpolated the bands from 119 k-points that symmetry leaves distinct, and misses further points near the edges by about 2 meV.", "Each mass is that of one parabolic band with as many holes and the same conductivity or Seebeck coefficient.", "The values without an axis are for grains of all orientations side by side. In so low a symmetry the axes are the conductivity's principal ones, which are found anew at each doping and temperature.", "While one sign of carrier conducts, the coefficient depends on how the relaxation time changes with energy, and not on its length. The second set of values has scattering in proportion to the density of states, which in doped crystals missed measurements by more, nearly always falling short, and sometimes had the wrong sign.", "Doping only moves the Fermi level in the static crystal's bands, which is crude at 10²¹ per cm³. Phonon drag and polarons are left out, and whether the crystal can be so doped or so heated isn't calculated.", "The remaining notes are on the crystal's structure and ground state.", "In a wide-gap oxide of Ti, V, Nb, Ta, Mo or W, the gap in r²SCAN is typically 0 to 15% below the measured edge of absorption, by our tests."], "caution": "Some of these results are doubtful; see the notes after them.", "values": {"net_doping_per_cm3": [1e+18, 1e+19, 1e+20, 1e+21], "seebeck_coefficient_microvolt_per_K": {"300 K": [827, 629, 430, 231], "600 K": [869, 670, 472, 272], "900 K": [893, 694, 496, 296]}, "seebeck_coefficient_with_scattering_by_density_of_states_microvolt_per_K": {"300 K": [821, 622, 424, 231], "600 K": [866, 668, 469, 270], "900 K": [889, 690, 492, 292]}, "seebeck_coefficient_by_axis_microvolt_per_K": {"best conducting": {"300 K": [818, 620, 422, 222], "600 K": [861, 663, 464, 265], "900 K": [887, 688, 490, 291]}, "second": {"300 K": [841, 643, 444, 245], "600 K": [877, 678, 480, 280], "900 K": [896, 698, 499, 300]}, "third": {"300 K": [814, 616, 418, 224], "600 K": [882, 683, 485, 288], "900 K": [915, 717, 518, 320]}}, "conductivity_over_relaxation_time_1e18_per_ohm_m_s": {"300 K": [0.0021, 0.021, 0.21, 2.0], "600 K": [0.0016, 0.016, 0.16, 1.5], "900 K": [0.0012, 0.012, 0.12, 1.2]}, "conductivity_over_relaxation_time_by_axis_1e18_per_ohm_m_s": {"best conducting": {"300 K": [0.0036, 0.036, 0.35, 3.4], "600 K": [0.0025, 0.025, 0.25, 2.4], "900 K": [0.0019, 0.019, 0.19, 1.8]}, "second": {"300 K": [0.0024, 0.024, 0.24, 2.4], "600 K": [0.002, 0.02, 0.2, 1.9], "900 K": [0.0016, 0.016, 0.16, 1.5]}, "third": {"300 K": [0.00036, 0.0036, 0.036, 0.33], "600 K": [0.00027, 0.0027, 0.027, 0.26], "900 K": [0.00023, 0.0023, 0.023, 0.22]}}, "fermi_level_below_the_valence_band_top_eV": {"300 K": [-0.2, -0.14, -0.08, -0.01], "600 K": [-0.44, -0.32, -0.2, -0.08], "900 K": [-0.69, -0.52, -0.34, -0.15]}, "conductivity_mass_in_electron_masses": {"300 K": [13, 13, 13, 14], "600 K": [18, 18, 18, 19], "900 K": [23, 23, 23, 24]}, "seebeck_mass_in_electron_masses": {"300 K": [13, 13, 13, 12], "600 K": [9.2, 9.1, 9.1, 8.8], "900 K": [7.3, 7.3, 7.3, 7.1]}, "highest_power_factor_over_relaxation_time_1e10_W_per_m_K2_s": {"300 K": 11, "600 K": 11, "900 K": 10}, "doping_at_that_power_factor_per_cm3": {"300 K": 1e+21, "600 K": 1e+21, "900 K": 1e+21}, "seebeck_coefficient_at_that_power_factor_microvolt_per_K": {"300 K": 231, "600 K": 272, "900 K": 296}, "gap_of_these_bands_eV": 6.55}, "structure": {"cell": {"a": 10.406, "b": 6.04, "c": 15.212, "beta": 90.62}, "sites": [["K", "4e", 0, 0.066, 0.25], ["K", "8f", 0.173, 0.4726, 0.9155], ["Na", "4a", 0, 0, 0], ["W", "8f", 0.1613, 0.4751, 0.6391], ["O", "8f", 0.0721, 0.2257, 0.6243], ["O", "8f", 0.0795, 0.3111, 0.0801], ["O", "8f", 0.1759, 0.4401, 0.2505], ["O", "8f", 0.1858, 0.0529, 0.4116]], "relaxed_in": "r²SCAN", "starting_structure": "a measured one from the Crystallography Open Database"}, "ground_state": {"method": "r²SCAN", "program": "dft", "energy_above_hull_meV_per_atom": 4, "magnetic_order": "none"}, "notes_on_the_results": {"notes": ["The holes are so heavy that they may hop rather than move in bands, which the calculation assumes.", "The bands are r²SCAN's, corrected by a fit to HSE06's own levels at 46 k-points. Near the edges the fit misses a point that is left out of it by about 15 meV, on average.", "The bands have a gap of 6.55 eV, against a gap of 5.59 eV in r²SCAN with spin–orbit coupling.", "Within 0.3 eV of their top, the valence bands have maxima at Γ (one valley), at the zone-boundary point k = (0, 0, 0.5) (one valley), at Γ (one valley, 0.03 eV lower), at the zone-boundary point k = (1, 0, −0.5) (one valley, 0.03 eV lower) and further off at other points. Here k is in the reciprocal axes of the conventional cell. Near the conduction band's bottom the fit misses one of HSE06's own levels by 96 meV. Valleys with a barrier of under 15 meV between them count as one.", "The highest power factor is sought among the dopings of 10¹⁷ to 10²¹ per cm³ that give the coefficient the carriers' own sign, and leave the Fermi level within 0.5 eV of the gap. At 300, 600 and 900 K it is still rising at one of those limits."]}, "run_times": {"this_property": ["r²SCAN+SOC single point with band energies, 7 runs (28 atoms, 24 k-points): from 19 s (bands at 4 k-points) to 1.9 min (bands at 38 k-points) on 16 vCPUs (Intel Xeon), summing to 7.6 min.", "Gaussian-process model of a hybrid's correction to the bands, 4 runs: 1 to 2 s each on 4 vCPUs (AMD EPYC), summing to 6 s.", "HSE06+SOC single point with band energies, 7 runs (28 atoms, 9 k-points, bands at 6 k-points, light settings): 1.8 to 3.2 min each on 32 vCPUs (Intel Xeon), summing to 16 min.", "BoltzTraP2, band interpolation and Boltzmann transport (28 atoms, 34 bands, 119 irreducible k-points): 5 s on 4 vCPUs (AMD EPYC).", "BoltzTraP2, band interpolation and search for valleys (28 atoms, 34 bands, 119 irreducible k-points): 2 s on 4 vCPUs (AMD EPYC).", "Together these used 11 vCPU-hours."]}}